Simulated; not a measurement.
{"formula": "Sc2Se3", "space_group": "C2/m", "property": "point defect", "of": {"defect": "Sc vacancy", "site": ["Sc", "2d", 0, 0.5, 0.5]}, "method": {"name": "r²SCAN supercell at one k-point, searched from several starting structures in PBEsol, corrected for its size, and set against HSE06's band edges", "program": "VASP 6.6.1, with our DFT code for the band edges and the permittivity, and pydefect 0.10.1 for the correction"}, "notes": ["At a charge of −1 or above, the vacancy's holes can bond the anions around it in many ways. So further starting structures brought those anions together, or moved one towards the empty site. The most promising new structures, if any, were also relaxed in r²SCAN, and count where it finds them clearly lower. A still lower one isn't ruled out.", "Only the nearest neighbours are listed, so longer bonds may be left out."], "caution": "Some of these results are doubtful; see the notes after them.", "values": {"host_band_gap_eV": 1.4, "stable_charges": [1, -1, -3], "transition_levels": [{"charges": "+1/-1", "above_valence_band_eV": 0.19, "below_conduction_band_eV": 1.21}, {"charges": "-1/-3", "above_valence_band_eV": 0.27, "below_conduction_band_eV": 1.13}], "formation_energy_with_fermi_level_at_valence_band_top_eV": {"+1": 2.15, "-1": 2.54, "-3": 3.07}, "formation_energy_with_fermi_level_in_mid_gap_eV": 0.97, "growth_for_these_energies": {"favours_the_defect": "most", "chemical_potentials_from_elements_at_0_K_eV": {"Sc": -4.92}, "in_equilibrium_with": ["elemental Se"]}, "opposite_growth": {"chemical_potentials_from_elements_at_0_K_eV": {"Sc": -1.93}, "in_equilibrium_with": ["solid Sc₃Se₄ (structure by analogy)"], "adds_to_formation_energy_eV": 2.99}}, "structure": {"cell": {"a": 6.67, "b": 11.542, "c": 6.666, "beta": 109.55}, "sites": [["Sc", "2a", 0, 0, 0], ["Sc", "2d", 0, 0.5, 0.5], ["Sc", "4g", 0, 0.3339, 0], ["Se", "4i", 0.2565, 0, 0.7514], ["Se", "8j", 0.2487, 0.3362, 0.7553]], "relaxed_in": "r²SCAN", "starting_structure": "a calculated one from the Alexandria database"}, "ground_state": {"method": "r²SCAN", "program": "our DFT code", "energy_above_hull_meV_per_atom": 0, "magnetic_order": "none"}, "notes_on_the_results": {"notes": ["Charges from +1 to −3 were calculated, in a supercell of 50 atoms whose images lie 10.9 Å apart. There, at one mean-value k-point, away from Γ, VASP relaxed 28 defect structures with PBEsol, and then, with r²SCAN, the best at each charge that the defect held. A relaxation stops, often at its first step in the second functional, once it is predicted to gain under 4 meV more in the first or 8 meV in the second, and that gain is counted. One that runs out of steps may have up to 50 meV left. The size correction (after Kumagai and Oba) uses a static permittivity of 22 to 24 by axis. Of three sites it is on the one that is lowest at a charge of −3, by 0.70 and 0.71 eV in PBEsol. Its other charges were started only there, and on another site its levels may differ.", "Aligned by the mean electrostatic potential, HSE06's valence-band top lies 0.20 eV below r²SCAN's, and its conduction-band bottom 0.27 eV above r²SCAN's, whose gap is 0.94 eV with the supercell's settings. Unless it is said below, a deep level stays put while those edges move, so its depth changes by that edge's shift.", "The level (+1/−1) takes more than one electron at once (negative U), and there the charge 0 lies 0.18 eV higher by a hydrogen-like estimate. The level (−1/−3) takes more than one electron at once (negative U), and there the charge −2 lies 0.16 eV higher by a hydrogen-like estimate.", "At a charge of −3, its 6 nearest Se (at first 2.70 Å away) move about 0.05 Å outwards. At a charge of −1, its 6 nearest Se (at first 2.70 Å away) move by up to 0.2 Å outwards and 0.7 Å inwards, and two Se have formed a bond of 2.41 Å. At a charge of +1, one Se atom nearby moves 2.0 Å towards the site, and then has 2 Se at 2.36 to 2.42 Å.", "With the Fermi level less than 0.38 eV below the conduction-band bottom its energy is below zero, so it would form until it had pushed the Fermi level back.", "Another form of this crystal is 2 meV per atom lower, so this one may be unstable to a distortion that this supercell can't hold.", "The remaining notes are on the crystal's structure and ground state.", "At its size, the gap in r²SCAN is typically 20 to 40% too narrow, by our tests, and can be under half the real one."], "on_the_method": {"known_error": "This sort of defect wasn't checked systematically, but donors' levels deeper than 0.1 eV were 0.4 eV from measured ones on average, and anion vacancies' 0.6 eV; formation energies were 0.5 eV off for Schottky and Frenkel pairs, nearly all in halides, and a like calculation of neutral oxygen vacancies was 0.8 eV off."}}, "run_times": {"this_property": ["Our DFT code, r²SCAN single point (10 atoms, 36 k-points): 6 s on 4 vCPUs (AMD EPYC).", "Our DFT code, HSE06 single point (10 atoms, 4×4×4 k-mesh): 45 s on 16 vCPUs (AMD EPYC).", "Our DFT code, r²SCAN single point with band energies (10 atoms, 84 k-points, bands at 4 k-points): 13 s on 4 vCPUs (AMD EPYC).", "Our DFT code, r²SCAN DFPT Γ-point phonons, permittivity and Born charges with their ground state (10 atoms, 4×4×4 k-mesh, 6×6×6 k-mesh for the density and further k-points of its own for the field's response): 92 s on 16 vCPUs (AMD EPYC).", "pydefect, finite-size charge corrections, 30 runs: 2 to 3 s each on 4 vCPUs (AMD EPYC), summing to 75 s.", "Its runs, timed or not, include those on the perfect crystal, and any on an element, but not those behind its hull of competing phases."]}}